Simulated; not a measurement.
{"formula": "TiPd2Au3", "space_group": "P2_1/m", "property": "Bader charges", "method": {"name": "r²SCAN, with Bader's analysis of the density", "program": "our DFT code", "known_error": "In our tests on over 100 crystals, our DFT code's and VASP's mean charges of an element differed by 0.01 e in the median, and by about 0.3 e at most, in perchlorates, where our DFT code's match a calculation with all the electrons."}, "notes": ["Sites are numbered by element in the order of the structure's list, and are given only where an element's atoms differ by 0.05 e or more.", "A Bader charge is not an oxidation state: in a salt it's usually smaller, and in an alloy it also counts how the atoms share the space.", "Our own script averages the atoms' charges, and gives any maximum of the density on a bond between two like atoms of a non-metal or metalloid to those atoms.", "Electrons between the atoms, as in an electride, count as an atom's unless the density has a maximum there.", "The values leave out spin–orbit coupling."], "values": {"mean_charges_e": {"Ti": 1.61, "Pd": -0.24, "Au": -0.38}, "charges_of_unlike_sites_e": {"Pd1": -0.3, "Pd2": -0.18, "Au1": -0.44, "Au2": -0.33, "Au3": -0.36}, "mean_basin_volumes_Å3": {"Ti": 9.7, "Pd": 16.3, "Au": 18.2}}, "structure": {"cell": {"a": 5.751, "b": 3.896, "c": 8.656, "beta": 91.39}, "sites": [["Ti", "2e", 0.1234, 0.25, 0.2462], ["Pd", "2e", 0.1114, 0.25, 0.9128], ["Pd", "2e", 0.6349, 0.25, 0.5957], ["Au", "2e", 0.1229, 0.25, 0.5823], ["Au", "2e", 0.6274, 0.25, 0.2537], ["Au", "2e", 0.63, 0.25, 0.9131]], "relaxed_in": "r²SCAN", "starting_structure": "a calculated one from the Alexandria database"}, "ground_state": {"method": "r²SCAN", "program": "our DFT code", "energy_above_hull_meV_per_atom": 26, "magnetic_order": "none"}, "run_times": {"this_property": ["Our DFT code, r²SCAN single point with Bader charges (12 atoms, 432 k-points): 27 s on 16 vCPUs (Intel Xeon)."]}}